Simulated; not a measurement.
{"formula": "Fe3Ni3Si2", "space_group": "Pmmm", "property": "magnetic ground state among collinear orders", "method": {"name": "r²SCAN", "program": "dft", "known_error": "On metals of V to Ni other than oxides and halides in our tests, it told rightly whether a magnet has a net moment or is an antiferromagnet in 82 of 96, made strong magnets' net moments 14% too large on average, and gave moments to 13 of 22 that have no magnetic order. Its competing phases and elements may have used any of our builds. Put on one zero, their energies agreed within 0.13 meV per atom in nine of ten, but about one magnetic run in fifty ended in another state."}, "notes": ["The moments are spins alone, and a site's is that within a sphere whose radius is about 0.4 of its atom's shortest bond.", "A label such as Fe1 counts that element's sites, in the structure's order.", "r²SCAN puts the magnetic metals Cr, Fe and Co too low in energy beside many of their compounds, so one that has been made can seem unstable, most of all where that element is among its competing phases.", "Plain r²SCAN's moments in the antiferromagnetic metals that we tested were about right where the measured ones are large, but 1 to 2 μB too high where those are about 2 μB or less. Plain r²SCAN also gives moments, small or large, to many metals that have no magnetic order."], "caution": "Some of these results are doubtful; see the notes after them.", "structure": {"cell": {"a": 3.436, "b": 3.648, "c": 7.02}, "sites": [["Fe", "1a", 0, 0, 0], ["Fe", "2s", 0.5, 0, 0.2488], ["Ni", "1c", 0, 0, 0.5], ["Ni", "1f", 0.5, 0.5, 0], ["Ni", "1h", 0.5, 0.5, 0.5], ["Si", "2r", 0, 0.5, 0.2568]], "relaxed_in": "r²SCAN", "starting_structure": "a calculated one from the Materials Project"}, "values": {"magnetic_order": "antiferromagnetic", "kind_of_order_is_decided_in_this_method": true, "net_moment_μB_per_formula_unit": 0.0, "site_moments_μB": {"Fe1": [2.59, -2.59], "Fe2": [2.57, -2.57], "Ni2": [0.27, -0.27], "Si": [0.09, -0.09]}, "list_of_orders": [{"order": "the ground state's order (spins opposed in none of the Fe1–Fe2 pairs at 2.45 Å, all of the Fe2–Fe2 pairs at 3.57 Å and none of the Fe1–Fe1 pairs at 3.64 Å)", "energy_meV_per_magnetic_atom": -38}, {"order": "parallel spins", "energy_meV_per_magnetic_atom": 0}, {"order": "spins opposed in none of the Fe1–Fe2 pairs at 2.45 Å, none of the Fe2–Fe2 pairs at 3.57 Å and all of the Fe1–Fe1 pairs at 3.64 Å", "energy_meV_per_magnetic_atom": 35}, {"order": "spins opposed in all of the Fe1–Fe2 pairs at 2.45 Å, none of the Fe2–Fe2 pairs at 3.57 Å and none of the Fe1–Fe1 pairs at 3.64 Å", "energy_meV_per_magnetic_atom": 240}]}, "ground_state": {"method": "r²SCAN", "program": "dft", "energy_above_hull_meV_per_atom": 73}, "notes_on_the_results": {"notes": ["By their coarse meshes of k-points, the list's energies can be several meV off.", "Another structure of this formula, one built by analogy with a form of Fe₃Co₃Si₂, in space group R3m, lies 21 meV per atom below the crystal.", "Spins are parallel out to 3.49 Å, and opposed in all of the Fe2–Fe2 pairs at 3.53 Å and in none of the Fe1–Fe1 pairs at 3.65 Å. The spins form (001) layers 1.8 to 3.5 Å apart, three up and three down.", "This is the lowest state found from 18 collinear starts. The list's distances and energies, per Fe, are from rougher runs with fewer k-points, on the structure relaxed from parallel spins. With the two compared states relaxed and with the full k-points, this state lies 40 meV per Fe below parallel spins. The list leaves out further states, from +55 up."]}}